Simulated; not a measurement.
{"formula": "HgGa4P4Se", "space_group": "R3m", "property": "point defect", "of": {"defect": "N on Se's site"}, "method": {"name": "HSE06 supercell at one k-point, with the atoms held where r²SCAN left them after a search in PBEsol, and corrected for its size", "program": "VASP 6.6.1, with our DFT code for the band gap and the permittivities, and pydefect 0.10.1 for the correction"}, "notes": ["Charges from +1 to −1 were calculated, in a supercell of 70 atoms whose images lie 10.3 Å apart. There, at one mean-value k-point, away from Γ, VASP relaxed ten defect structures with PBEsol, and then, with r²SCAN, the best at each charge that the defect held. A relaxation stops, often at its first step in the second functional, once it is predicted to gain under 4 meV more in the first or 8 meV in the second, and that gain is counted. One that runs out of steps may have up to 50 meV left. The size correction (after Kumagai and Oba) uses a static permittivity of 12.9 to 14.5 by axis.", "Only the nearest neighbours are listed, so longer bonds may be left out.", "The remaining notes are on the crystal's structure and ground state.", "With spin–orbit coupling a gap in r²SCAN is usually too narrow, so it needn't be nearer the real one than the gap without."], "caution": "Some of these results are doubtful; see the notes after them.", "structure": {"cell": {"a": 3.904, "c": 49.27}, "sites": [["Hg", "3a", 0, 0, 0], ["Ga", "3a", 0, 0, 0.1919], ["Ga", "3a", 0, 0, 0.398], ["Ga", "3a", 0, 0, 0.5885], ["Ga", "3a", 0, 0, 0.795], ["P", "3a", 0, 0, 0.0494], ["P", "3a", 0, 0, 0.2399], ["P", "3a", 0, 0, 0.4461], ["P", "3a", 0, 0, 0.843], ["Se", "3a", 0, 0, 0.6374]], "relaxed_in": "r²SCAN", "starting_structure": "a calculated one, made by putting other elements into a structure from the Materials Project or the Crystallography Open Database and relaxing it with the learned potential PET-OMat"}, "values": {"host_band_gap_eV": 1.63, "stable_charges": [0, -1], "transition_levels": [{"charges": "0/-1", "above_valence_band_eV": null, "below_conduction_band_eV": null}]}, "ground_state": {"method": "r²SCAN", "program": "our DFT code", "energy_above_hull_meV_per_atom": 29, "magnetic_order": "none"}, "notes_on_the_results": {"notes": ["VASP then ran HSE06 on three of the defect's structures and on the perfect cell, with the atoms held. Those are the states that were stable in r²SCAN or might become so, and the hybrid hasn't tested any other charge. The valence-band top is the perfect cell's highest level, moved by r²SCAN's step from its k-point to the true top, and the gap of 1.6 eV is HSE06's by our DFT code. These values leave out spin–orbit coupling, which narrows the ground state's gap by 0.11 eV.", "A carrier is widely spread in the hybrid. In so small a cell its exchange with itself and the size correction then make its level too deep, so that isn't settled. In our tests such acceptors came out 0.15 to 0.35 eV deeper than measured.", "As the Fermi level rises through the gap, the defect's charge goes from 0 to −1. (0/−1) isn't settled, and came out 0.17 eV above the valence-band top and 1.47 eV below the conduction-band bottom. No positive state was found to be stable in the gap (though the crossing (+1/0) lies only 0.44 eV inside the valence band).", "Counting from the valence-band top, the study from r²SCAN's energies, in the same gap, has (0/−1) shallow, about 0.053 eV from the valence-band top by a hydrogen-like model.", "At a charge of −1, it has 1 Ga at 1.91 Å and 3 Hg at 2.26 Å, where Se had 1 Ga at 2.41 Å and 3 Hg at 2.68 Å. At a charge of 0, with one unpaired electron and 66% of the atoms' spin on one N and four Se, it has 1 Ga at 1.93 Å and 3 Hg at 2.27 Å, where Se had 1 Ga at 2.41 Å and 3 Hg at 2.68 Å.", "At a charge of 0 a carrier has a wide orbital, which in so small a cell gains up to 0.09 eV too much by exchange with itself, so it may be bound that much less.", "The remaining notes are on the crystal's structure and ground state.", "Without spin–orbit coupling, a narrow gap in r²SCAN of a compound of Sb, Te, Hg or Tl can be too wide as well as too narrow."], "on_the_method": {"known_error": "Only two deep acceptors' levels were checked, which were 0.06 and 0.13 eV deeper than measured."}}, "run_times": {"this_property": ["Our DFT code, r²SCAN single point (10 atoms, 49 k-points): 11 s on 4 vCPUs (AMD EPYC).", "Our DFT code, HSE06 single point with band energies (10 atoms, 100 k-points, bands at 2 k-points): 40 min on 16 vCPUs (AMD EPYC).", "Our DFT code, r²SCAN single point with band energies (10 atoms, 121 k-points, bands at 4 k-points): 13 s on 4 vCPUs (AMD EPYC).", "Our DFT code, r²SCAN DFPT Γ-point phonons, permittivity and Born charges with their ground state (10 atoms, 128 k-points, 1,024-point k-mesh for the density and further k-points of its own for the field's response): 2.3 min on 16 vCPUs (AMD EPYC).", "pydefect, finite-size charge corrections, 11 runs: 2 to 3 s each on 4 vCPUs, summing to 24 s.", "Its runs, timed or not, include those on the perfect crystal, and the semilocal search for the defect's structures."]}}